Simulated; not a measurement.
{"fragment": "HfCl", "formula": "HfCl", "face": "HfN(100)", "about": "Part of a network of reactions for the thermal atomic layer deposition of HfN on itself. The slab was cut from the crystal at rev-vdW-DF2's lattice (a = 4.529 Å), and is 6.9 Å thick, with its lowest 50% of atoms held and Hf and N outermost. In rev-vdW-DF2 it had the lowest surface energy of 6 endings with the film's own formula, of 6 low-index faces that aren't polar, each in its smallest cell. In rev-vdW-DF2's tests of this slab with Cl, CO and an adatom, a finer k-mesh than the energies' moved an energy of adsorption by up to 0.02 eV (1.1%), a wider cell (where the site was the same) by 0.01 eV (0.6%), and more held layers by 0.07 eV (3.0%), where the percentages are of those energies' mean size. Its low work function can bring the program's warning of density in the vacuum, but 7.5 Å more vacuum moved the energies of NH₃, NH₂ and Br by at most 0.001 eV (0.1% of their binding). Vibrations are taken on a rigid slab, so by the reduced mass the stretch of a bond to one of its N, other than H's, can be a quarter or more too low.", "method": "Plane-wave PAW DFT. rev-vdW-DF2 made the structures and vibrations, from starts that learned potentials proposed, and r²SCAN+rVV10, optB88-vdW and RPBE are single points on those structures. optB88-vdW is close kin to rev-vdW-DF2, so their agreement shows little, and RPBE has no dispersion, so it binds large fragments too weakly. A star marks what is adsorbed. Each fragment is alone in its cell on a clean face, where a film that grows is crowded and rough. Energies are electronic, with no zero-point energy unless they say so. The slab is Hf40N40, with its lowest 40 atoms held, in a cell of 1.03 nm² by 25 Å, with a dipole correction. Its k-mesh is 2×2 shifted for structures and 3×3 for energies, which are extrapolated from a Gaussian smearing of 0.2 eV. Each energy had a search for lower electronic states. rev-vdW-DF2's also tested for a magnet, and the other methods have spin only where it found one. Free molecules and solids were relaxed in rev-vdW-DF2 too, in cells and meshes of their own, and each method has one cutoff for them and the slab. Atoms count as bonded within 1.22 times the sum of their covalent radii plus 0.1 Å, and hollows of different stacking aren't told apart. Wavenumbers are with the slab held still, so by the reduced mass the stretch of a bond to one of its atoms is too low, by up to about half where that atom is much the lighter.", "search": "The learned potential PET-MAD relaxed 40 starts, which were made by docking it at random sites. It then tried 16 changes to the lowest. Another learned potential relaxed 48 more starts. DFT relaxed 2 of the proposed structures.", "known_errors": ["Against 9 binding energies of H, O and small molecules on Ru, Rh and Ir, derived from measurements, the mean absolute error was 0.33 eV (29% of the mean size) in rev-vdW-DF2, 0.49 (43%) in r²SCAN+rVV10, 0.33 (29%) in optB88-vdW and 0.29 (25%) in RPBE. In rev-vdW-DF2, all of them were too strong. RPBE's error is mostly that of NH₃ and two alkanes, which it binds too weakly or not at all. In rev-vdW-DF2, 7 differences between them of over 0.2 eV (0.61 on average) were 25% off, and 100% had the right sign. So rev-vdW-DF2 missed our pass mark (0.2 eV and 25%, with differences under 50% off and 85% right in sign). Trends between faces are barely tested. No measured case had a halogen, a precursor or a large ligand, or was on Mo or a compound.", "In all 26 whole reactions that were checked against tabulated enthalpies (of metal halides, carbonyls and RuO₄), all four methods put the way from the gaseous precursor to the film too far uphill, by a mean 1.6 to 1.9 eV a molecule (47% to 57% of the mean size). Their spread doesn't show this error, and how it's shared among the steps is unknown.", "A random 75 early fragments were searched again, about three times as hard and from another seed. In rev-vdW-DF2 that found a state over 0.1 eV lower (3% of a mean formation energy) in 6 of them, by at most 0.8 eV. The larger ones among them had had about 50 to 65 starts on PET-MAD, where later ones have 112."], "formation_energy_eV": {"reaction": "Hf(solid) + HCl(g) → HfCl* + 0.5 H2(g)", "rev-vdW-DF2": -0.78, "r²SCAN+rVV10": -1.07, "optB88-vdW": -0.98, "RPBE": -0.31, "range": "0.76 eV, 97% of their mean size (0.29 eV without RPBE)", "signs": "agree"}, "in_rev-vdW-DF2": {"bonded": "Hf to 4 Hf and 1 N; Cl to 1 Hf", "bonds_to_the_slab_Å": {"Hf1–N(s)": [2.06], "Hf1–Hf(s)": [3.09, 3.09, 3.09, 3.09], "Cl2–Hf(s)": [2.69]}, "own_bonds_Å": {"Hf1–Cl2": 2.48}, "bader_charge_e": -0.09, "bader_charges_e": {"Hf1": 0.65, "Cl2": -0.74}, "work_function_eV": {"clean": 2.87, "with_it": 3.23}, "d_band_centre_of_the_bonded_atoms_when_clean_eV": 1.44, "moment_of_the_cell_μB": 0.97, "largest_move_of_a_slab_atom_Å": 0.12, "wavenumbers_cm-1": "65 69 80 146 153 259", "poses_and_their_eV_above_it_on_the_structures_mesh": [["Hf to 4 Hf and 1 N; Cl to 1 Hf", 0.0], ["Hf to 4 Hf and 1 N", 0.12]], "structure_Å": "Hf1 0.00 0.00 2.01; Cl2 2.14 -1.07 2.65; Hf(s) -2.07 1.04 -0.04; Hf(s) 1.04 2.06 -0.04; Hf(s) 2.07 -1.04 -0.04; Hf(s) -1.03 -2.07 -0.05; N(s) 0.00 0.00 -0.06"}, "run_times": ["a search for a fragment's poses with the learned potential PET-MAD (82 atoms): 126 s on 16 vCPUs (AMD EPYC).", "relaxations with a learned potential, and not DFT (82 atoms): 4 s on one shared H100.", "rev-vdW-DF2 relaxation of a slab, 3 runs (80 to 82 atoms): 41 to 1,174 s each on 16 vCPUs (AMD EPYC, Intel Xeon).", "rev-vdW-DF2 single point on a slab, with a search for lower electronic states, 3 runs (80 to 82 atoms): 50 to 641 s each on 16 vCPUs (AMD EPYC, Intel Xeon).", "r²SCAN+rVV10 single point on a slab, with a search for lower electronic states, 2 runs (80 to 82 atoms): 185 to 1,353 s each on 16 vCPUs (AMD EPYC, Intel Xeon).", "optB88-vdW single point on a slab, with a search for lower electronic states, 2 runs (80 to 82 atoms): 68 to 515 s each on 16 vCPUs (AMD EPYC).", "RPBE single point on a slab, with a search for lower electronic states, 2 runs (80 to 82 atoms): 60 to 1,083 s each on 16 vCPUs (AMD EPYC, Intel Xeon).", "rev-vdW-DF2 force constants of an adsorbate by finite differences in the DFT code (82 atoms): 560 s on 16 vCPUs (AMD EPYC)."]}